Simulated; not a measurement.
{"formula": "MnMoF5", "space_group": "C2/c", "property": "effective masses", "method": {"name": "r²SCAN+U without spin–orbit coupling or phonons, as the bare bands' conductivity masses, averaged over each edge's carriers at 300 K", "program": "The DFT code and BoltzTraP2 26.3.1"}, "notes": ["A carrier's mass is the harmonic mean over directions.", "The distance to the next band is the least at one k-point, among the states within 0.1 eV of the edge.", "A density-of-states mass is that of one band with both spins which would hold as many carriers.", "The moments are held in their order, which a real crystal may have lost at 300 K. Another order, even of nearly the same energy, can halve or double a heavy mass.", "These masses can depend strongly on the U, and with the same U two codes differed by a quarter in one of our tests. Real carriers in such a crystal may hop as small polarons, which are left out.", "Coordinates of k are in the reciprocal axes of the conventional cell.", "The remaining notes are on the crystal's structure and ground state.", "The gap in r²SCAN+U may be too narrow, but a U on Mo or W can also open a gap in a crystal that is really a metal.", "r²SCAN+U can choose the wrong magnetic order, or give one to a crystal that really has none."], "caution": "Some of these results are doubtful; see the notes after them.", "values": {"electron_mass_mₑ": 1.1, "electron_masses_by_direction_mₑ": {"along c": 0.67, "along b": 1.5, "normal to the bc plane": 1.7}, "electron_density_of_states_mass_mₑ": 0.82, "effective_density_of_conduction_states_at_300_K_per_cm3": 1.9e+19, "conduction_bottom_at": "Γ", "distance_to_the_next_conduction_band_of_its_spin_eV": 0.54, "distance_to_the_conduction_bottom_of_the_other_spin_eV": 0.05, "hole_mass_mₑ": 4.5, "hole_masses_by_direction_mₑ": {"along c": 1.9, "normal to the bc plane": 12, "along b": 17}, "hole_density_of_states_mass_mₑ": 3.7, "effective_density_of_valence_states_at_300_K_per_cm3": 1.8e+20, "valence_top_at": "zone-boundary point k = (1, 0, 0)", "distance_to_the_next_valence_band_of_its_spin_eV": 0.14, "distance_to_the_valence_top_of_the_other_spin_eV": 0.29}, "structure": {"cell": {"a": 8.867, "b": 6.576, "c": 7.69, "beta": 114.87}, "sites": [["Mn", "4e", 0, 0.4735, 0.25], ["Mo", "4a", 0, 0, 0], ["F", "4e", 0, 0.1221, 0.25], ["F", "8f", 0.0219, 0.3062, 0.9603], ["F", "8f", 0.25, 0.4538, 0.3615]], "relaxed_in": "r²SCAN+U (U = 1.7 eV on Mn and 2.7 eV on Mo)", "starting_structure": "a calculated one from the Alexandria database"}, "ground_state": {"method": "r²SCAN+U", "program": "dft", "energy_above_hull_meV_per_atom": 38, "magnetic_order": "ferrimagnetic", "kind_of_order_is_decided_in_this_method": false}, "notes_on_the_results": {"notes": ["The remaining notes are on the crystal's structure and ground state.", "The magnetic order is undecided, since the lowest states are too close to rank with confidence.", "The gap depends on the order: in r²SCAN+U and on the same k-points, another state, with opposed spins and no net moment, has a gap that is 0.10 eV wider."], "on_the_method": {"known_error": "We have no test on magnets or on bands as narrow as its holes', whose masses depend strongly on the functional and the U, and whose real carriers often hop as small polarons."}}, "run_times": {"this_property": ["r²SCAN+U single point with band energies, 5 runs (14 atoms, 256 k-points, spin-polarised): from 20 s (bands at 86 k-points) to 43 s (bands at 320 k-points) on 16 vCPUs (AMD EPYC), summing to 2.9 min.", "BoltzTraP2, band interpolation and Boltzmann transport (14 atoms, 6 bands, 600 irreducible k-points): 9 s on 4 vCPUs (AMD EPYC).", "Together these used 46 vCPU-minutes."]}}